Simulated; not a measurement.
{"formula": "Pd5AlSb", "space_group": "P4/mmm", "property": "orbital make-up of the electronic states", "method": {"name": "r²SCAN, with Löwdin's projections of the states", "program": "our DFT code", "known_error": "In our tests on 61 crystals, our DFT code and VASP agreed within 0.05 eV on a centre and 1 point on a share nine times in ten, but another choice of orbitals often changes a share by 10 to 60% of itself, and typically moves a centre by 0.1 eV, or by 0.3 for an early metal's d and 0.7 for a metal's p."}, "notes": ["Our DFT code projects the states on free atoms' orbitals, made orthogonal by Löwdin's method, and our own script averages over energy, so counts and shares are approximate.", "A shell's centre is the mean energy of the middle 80% of its filled states, over all its element's atoms, and its marks are the means around their 10% and 90% points. Its count includes its share of the bonds, so a formally empty shell has one too.", "Energies are from the Fermi level, and states are counted down to −12 eV, or −17 for Al 3p, Sb 5s and Sb 5p. A shell may have gaps between its marks, so its centre is a mean and needn't be a level. Weight in a distant band can pull a mark far out, and the centre too.", "Densities of states are of both spins, and are converged to about 5%, except beside narrow peaks and in dips. Those at the Fermi level are averaged over about 0.1 eV, so beside a steep edge they take in its tail.", "The rest of the states lies in shells that aren't named, such as most elements' outer s, or in no orbital, as between the atoms. Most metals' empty p shells aren't projected on, so their neighbours' counts and shares take in part of that weight.", "These states are calculated without spin–orbit coupling, which would split Sb 5p."], "structure": {"cell": {"a": 3.985, "c": 7.242}, "sites": [["Pd", "1a", 0, 0, 0], ["Pd", "4i", 0, 0.5, 0.2557], ["Al", "1c", 0.5, 0.5, 0], ["Sb", "1b", 0, 0, 0.5]], "relaxed_in": "r²SCAN", "starting_structure": "a calculated one, made by putting other elements into a structure from the Materials Project or the Crystallography Open Database and relaxing it with the learned potential PET-OMat"}, "values": {"filled_shells": {"Pd 4d": {"electrons_per_atom": 9.3, "centre_eV": -3.2, "lower_mark_eV": -5.2, "upper_mark_eV": -1.4}, "Al 3p": {"electrons_per_atom": 1.9, "centre_eV": -4.11, "lower_mark_eV": -6.0, "upper_mark_eV": -1.3}, "Sb 5s": {"electrons_per_atom": 1.5, "centre_eV": -10.39, "lower_mark_eV": -11.3, "upper_mark_eV": -4.1}, "Sb 5p": {"electrons_per_atom": 3.3, "centre_eV": -4.12, "lower_mark_eV": -6.1, "upper_mark_eV": -0.9}}, "states_at_the_fermi_level_per_eV_per_atom": 0.15, "mean_states_per_eV_per_atom_in_ranges_from_the_fermi_level": {"−1.5 to 0 eV": 0.63, "−0.3 to 0 eV": 0.14, "0 to 0.3 eV": 0.18, "0 to 1.5 eV": 0.36}, "shares_at_the_fermi_level_percent": {"Pd 4d": 42, "Sb 5p": 27, "Al 3p": 14, "Sb 5s": 2, "the rest": 15}, "states_at_the_fermi_level_per_eV_per_atom_of_its_element": {"Pd 4d": 0.09, "Al 3p": 0.15, "Sb 5s": 0.019, "Sb 5p": 0.29}}, "ground_state": {"method": "r²SCAN", "program": "our DFT code", "energy_above_hull_meV_per_atom": 19, "magnetic_order": "none"}, "notes_on_the_results": {"notes": ["Within 1.5 eV of the Fermi level the density of states, per eV and atom and averaged over about 0.1 eV, is highest (1.23) at the lower end of that range. Within 1.5 eV of the Fermi level it is lowest (0.14) at −0.10 eV."]}, "run_times": {"this_property": ["Our DFT code, r²SCAN single point with density of states (7 atoms, 405 k-points, 2,601-point k-mesh for the density of states): 39 s on 4 vCPUs (AMD EPYC)."]}}